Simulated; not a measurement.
{"formula": "BaAg2BiSb", "space_group": "P4/nmm", "property": "relaxed structure and formation energy", "method": {"name": "r²SCAN+rVV10", "program": "dft"}, "notes": ["The values with spin–orbit coupling rest on a further run, with no atom moved. All the others leave it out.", "The hull is built from a list of measured and predicted phases of these elements, in the same method. Most of those were relaxed by a learned potential and then loosely by DFT, which in a few left the potential's cell as it was.", "In our tests the cohesive energies of 22 transition metals missed by 0.4 eV per atom on average, and a compound carries its elements' errors in proportion.", "Without spin–orbit coupling, which lowers free atoms of Tl, Pb, Bi and Po, the cohesive energy is too high.", "The states at the Fermi level are averaged over about 0.1 eV.", "A label such as Ag1 counts that element's sites, in the structure's order.", "The formation energy is relative to bcc Ba, fcc Ag, rhombohedral Bi and rhombohedral Sb.", "Our list of phases has no other structure of this formula, so none was compared."], "values": {"formation_energy_eV_per_atom": -0.556, "energy_above_hull_meV_per_atom": 0, "cohesive_energy_eV_per_atom": 3.34, "band_gap_eV": 0.0, "states_at_fermi_level_per_eV_per_atom": 0.29, "unenhanced_sommerfeld_coefficient_mJ_per_K2_per_mol_of_atoms": 0.67, "density_g_per_cm3": 8.18, "volume_Å3_per_atom": 27.75, "magnetic_order": "none", "formation_energy_with_spin_orbit_eV_per_atom": -0.547, "band_gap_with_spin_orbit_eV": 0.0, "states_at_fermi_level_with_spin_orbit_per_eV_per_atom": 0.32, "dimensions_of_bonding": 3, "is_polar": false, "nearest_neighbours_Å": {"Ag–Sb": 2.7, "Ag–Bi": 2.97, "Ba–Sb": 3.63}, "neighbours": {"Ba": "4 Sb at 3.63 Å, 8 Ag (4 at 3.68 and 4 at 3.71 Å) and 4 Bi at 3.99 Å [1 more Sb at 4.30 Å]", "Ag1": "4 Sb at 2.86 Å, 4 Ag at 3.41 Å and 4 Ba at 3.68 Å", "Ag2": "1 Sb at 2.70 Å, 4 Bi at 2.97 Å and 4 Ba at 3.71 Å", "Bi": "4 Ag at 2.97 Å, 4 Bi at 3.41 Å and 4 Ba at 3.99 Å [distorted cuboctahedron]", "Sb": "5 Ag (1 at 2.70 and 4 at 2.86 Å) and 4 Ba at 3.63 Å [1 more Ba at 4.30 Å]"}, "lowest_mixture_of_other_formulas": [{"formula": "BaAgSb", "space_group": "P6_3/mmc", "share_of_atoms": 0.6, "formation_energy_eV_per_atom": -0.925, "structure_is_from": "the Materials Project"}, {"formula": "Ag", "share_of_atoms": 0.2}, {"formula": "Bi", "share_of_atoms": 0.2}], "energy_above_that_mixture_meV_per_atom": -1}, "structure": {"origin_choice": 2, "cell": {"a": 4.828, "c": 11.909}, "sites": [["Ba", "2c", 0.25, 0.25, 0.233], ["Ag", "2a", 0.75, 0.25, 0], ["Ag", "2c", 0.25, 0.25, 0.6449], ["Bi", "2b", 0.75, 0.25, 0.5], ["Sb", "2c", 0.25, 0.25, 0.8715]], "relaxed_in": "r²SCAN+rVV10", "before_relaxation": {"source": "a calculated one from the Open Quantum Materials Database", "space_group": "P2_1/m", "cell": {"a": 4.917, "b": 4.854, "c": 11.935, "beta": 90.4}, "sites": [["Ba", "2e", 0.2457, 0.25, 0.2324], ["Ag", "2e", 0.2486, 0.25, 0.6463], ["Ag", "2e", 0.7808, 0.25, 0.9998], ["Bi", "2e", 0.7484, 0.25, 0.5006], ["Sb", "2e", 0.2747, 0.25, 0.8734]]}}, "notes_on_the_results": {"notes": ["DFT reaches this structure both by itself and after a learned potential has taken the relaxation's first steps. No distortion of lower symmetry was looked for, except any that an order of spins or orbitals brings, so the crystal may be unstable against one.", "The crystal's relaxation began in space group P2_1/m with 10 atoms in the primitive cell, and ended within 0.03 Å of the higher symmetry of space group P4/nmm.", "The relaxed crystal is itself among the listed phases, one from OQMD.", "No lower state came from starting with parallel or opposed spins.", "Its electrons could fill whole bands, but these overlap the next by at least 1.10 eV."], "on_the_method": {"known_error": "On compounds with a large volume per atom in our tests, it missed measured formation enthalpies by 0.06 eV per atom and volumes by 1.7% on average. Its competing phases and elements may have used any of our builds. Put on one zero, their energies agreed within 0.13 meV per atom in nine of ten, but about one magnetic run in fifty ended in another state."}}, "run_times": {"relaxation_and_ground_state": ["The learned potential PET-MAD, first guess at the structure, which DFT may not use (10 atoms): 9 s on 4 vCPUs (Intel Xeon).", "r²SCAN+rVV10 single point, 4 runs (10 atoms): from 16 s (120 k-points, light settings) to 18 s (32 k-points, spin-polarised) on 4 vCPUs, summing to 68 s.", "r²SCAN+rVV10 single point, 7 runs (spin-polarised, light settings): from 10 s (10 atoms, 120 k-points) to 35 s (20 atoms, 64 k-points) on 16 vCPUs (AMD EPYC), summing to 2.0 min.", "r²SCAN+rVV10 relaxation, 3 runs (10 atoms): from 13 s (60 k-points, 7 steps) to 23 s (300 k-points, 3 steps) on 16 vCPUs (AMD EPYC), summing to 57 s.", "r²SCAN+rVV10 single point with band energies (10 atoms, 168 k-points, bands at 226 k-points): 16 s on 16 vCPUs (AMD EPYC).", "r²SCAN+rVV10 single point with density of states (10 atoms, 72 k-points, 576-point k-mesh for the density of states): 21 s on 16 vCPUs (AMD EPYC).", "r²SCAN+rVV10+SOC single point with density of states (10 atoms, 72 k-points, 576-point k-mesh for the density of states): 47 s on 16 vCPUs (AMD EPYC).", "Together these used 75 vCPU-minutes."]}}